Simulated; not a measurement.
{"formula": "Tm2ZnS4", "space_group": "Pnma", "property": "relaxed structure and ground state", "method": {"name": "B3LYP", "program": "our DFT code", "in_general": "The crystal is relaxed with density functional theory in our DFT code, a plane-wave PAW code, using B3LYP, a hybrid functional that was fitted to molecules, with a fifth of exact exchange, with spin. DFT starts from a learned potential's guess (PET-MAD or PET-OMat) where that lies near the starting structure, and from the starting structure too where the guess goes far. A few collinear magnetic orders are tried wherever a moment survives, and the relaxation keeps the starting symmetry unless such an order lowers it. All this is at 0 K, for perfectly ordered crystals, without zero-point energy, spin–orbit coupling, a Hubbard U or long-range dispersion forces. Here r²SCAN relaxes each crystal first and searches its magnetic orders. B3LYP then relaxes it again on a coarser k-mesh, and its energy is corrected to the usual mesh by the change that r²SCAN shows between the two. In HSE06, where we tested it, that leaves an error of about 2 meV per atom in an insulator, and up to 20 in a metal. Where both functionals give a crystal no moments and a gap of over 0.15 eV, and r²SCAN shows that the coarser mesh displaces its structure, that is corrected in the same way.", "caveats": ["Tm's empty 4f level may really lie below the conduction band, and narrow the gap.", "Holding 4f in the core can leave false steps in formation energy against La and Lu, which keep it in the valence. We haven't measured them in B3LYP. A frozen 4f shell overstates the lanthanides' contraction. In our r²SCAN tests against measured cells, insulators' volumes were typically 2% too large with Pr or Nd and 1 to 2% too small with Dy to Tm, against 0.5% too large with Y, La or Lu.", "Our PAW files hold the 4f electrons of Tm in the core, as those of a trivalent ion, so its 4f moments and levels are left out unless a method treats that shell by name."]}, "notes": ["Tm is calculated as trivalent, with its 4f electrons held in the core, so their moment and levels are left out. Its PAW file is pslibrary's, regenerated by Quantum ESPRESSO 7.5's atomic code with an added f projector that was set by agreement with VASP."], "values": {"volume_Å3_per_atom": 24.02, "density_g_per_cm3": 5.25, "formation_energy_eV_per_atom": -2.0, "band_gap_eV": 3.81, "least_direct_gap_eV": 3.81, "magnetic_order_without_4f_moments": "none"}, "structure": {"cell": {"a": 13.501, "b": 7.849, "c": 6.347}, "sites": [["Tm", "4a", 0, 0, 0], ["Tm", "4c", 0.2334, 0.25, 0.4973], ["Zn", "4c", 0.4079, 0.25, 0.9171], ["S", "4c", 0.0698, 0.25, 0.7447], ["S", "4c", 0.4092, 0.25, 0.2811], ["S", "8d", 0.1676, 0.5127, 0.244]], "relaxed_in": "B3LYP", "starting_structure": "a measured one from the Crystallography Open Database", "before_relaxation": {"space_group": "Pnma", "cell": {"a": 13.308, "b": 7.769, "c": 6.285}, "sites": [["Tm", "4a", 0, 0, 0], ["Tm", "4c", 0.2335, 0.25, 0.4944], ["Zn", "4c", 0.4074, 0.25, 0.9141], ["S", "4c", 0.0703, 0.25, 0.745], ["S", "4c", 0.41, 0.25, 0.279], ["S", "8d", 0.1682, 0.5129, 0.2421]]}}, "measured": ["Measured at an unlisted temperature: a = 13.308 Å, b = 7.769 Å and c = 6.285 Å (Lemoine et al., Acta Crystallographica C, 1990; COD 9007748). The relaxed volume is 3.5% larger. In the measured cell, the relaxed fractional coordinates put every atom within 0.02 Å of its measured place."], "notes_on_the_results": {"notes": ["Relaxed Tm₂ZnS₄: space group Pnma, 28 atoms in the primitive cell, 24.02 Å³ per atom, 5.25 g/cm³", "Neighbours: Tm1 has 6 S (2 at 2.70, 2 at 2.71 and 2 at 2.74 Å) [TmS₆ octahedron, angles 84 to 96°]. Tm2 has 6 S at 2.71 to 2.78 Å [TmS₆ octahedron, angles 82 to 97°]. Zn has 4 S (1 at 2.31, 2 at 2.39 and 1 at 2.42 Å) [ZnS₄ tetrahedron, angles 101 to 118°]. S1 has 1 Zn at 2.42 Å and 3 Tm at 2.71 Å. S2 has 1 Zn at 2.31 Å and 3 Tm (2 at 2.70 and 1 at 2.74 Å). S3 has 1 Zn at 2.39 Å and 3 Tm (1 at 2.74, 1 at 2.76 and 1 at 2.78 Å). The shortest Tm–Zn distance is 3.52 Å and Tm–Tm 3.92 Å.", "Formation energy: −2.000 eV per atom, from hcp Tm (space group P6_3/mmc, with weak ferrimagnetic 5d moments in B3LYP), hcp Zn (space group P6_3/mmc) and orthorhombic S₈ (space group Fddd).", "Holding 4f in the core can leave false steps in formation energy against La and Lu, which keep it in the valence. We haven't measured them in B3LYP. A frozen 4f shell overstates the lanthanides' contraction. In our r²SCAN tests against measured cells, insulators' volumes were typically 2% too large with Pr or Nd and 1 to 2% too small with Dy to Tm, against 0.5% too large with Y, La or Lu. Tm's empty 4f level may really lie below the conduction band, and narrow the gap.", "Magnetism: no moments. Tm's 4f moment is left out, since its 4f electrons are held in the core.", "r²SCAN had relaxed the crystal to 23.03 Å³ per atom.", "Band gap (B3LYP): 3.81 eV, direct, at Γ. On this structure r²SCAN's gap is 2.84 eV, and direct."]}, "run_times": {"this_calculation": ["The learned potential PET-OMat, first guess at the structure, which DFT may not use (28 atoms): 7 s on 4 vCPUs (Intel Xeon).", "Our DFT code, r²SCAN single point, 2 runs (28 atoms): 29 s (18 k-points, spin-polarised) and 30 s (8 k-points) on 4 vCPUs.", "Our DFT code, r²SCAN single point, 2 runs (28 atoms, 72 k-points): 10 to 17 s each on 16 vCPUs (AMD EPYC).", "Our DFT code, r²SCAN relaxation (28 atoms, 18 k-points, 5 steps): 12 s on 16 vCPUs (AMD EPYC).", "Our DFT code, B3LYP relaxation (28 atoms, 8 k-points, 7 steps): 11 min on 16 vCPUs (AMD EPYC).", "Our DFT code, r²SCAN single point with band energies (28 atoms, 18 k-points, bands at 36 k-points): 13 s on 16 vCPUs (AMD EPYC).", "Our DFT code, r²SCAN single point with band energies (28 atoms, 18 k-points, bands at 4 k-points): 34 s on 4 vCPUs (Intel Xeon).", "Our DFT code, B3LYP single point (28 atoms, 18 k-points): 2.4 min on 32 vCPUs (AMD EPYC).", "Together these used 4.4 vCPU-hours."]}}